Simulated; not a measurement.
{"formula": "CdSnP2", "space_group": "I-42d", "property": "pair of antisites", "of": {"defect": "Cd and Sn on each other's sites", "charge": 0}, "method": {"name": "r²SCAN+rVV10 supercell, relaxed in a fixed cell", "program": "dft", "known_error": "It wasn't checked against measurement; in seven tests a larger cell changed it by up to 0.34 eV, and may change it by more where the two atoms aren't neighbours or leave their sites."}, "notes": ["Two nearby atoms of unlike elements, from among Cd and Sn, were exchanged in a supercell of 64 atoms that repeats every 11.8 Å, and all atoms were relaxed in the fixed cell.", "Only the neutral defect was calculated, though in a crystal with a gap a charged one may cost less.", "The values leave out spin–orbit coupling."], "caution": "The crystal's structure or ground state is in some doubt; see the notes after the results.", "structure": {"cell": {"a": 5.911, "c": 11.551}, "sites": [["Cd", "4a", 0, 0, 0], ["Sn", "4b", 0, 0, 0.5], ["P", "8d", 0.2571, 0.25, 0.125]], "relaxed_in": "r²SCAN+rVV10", "starting_structure": "a calculated one from the Materials Project"}, "values": {"energy_to_exchange_two_nearby_atoms_eV": 0.97}, "ground_state": {"method": "r²SCAN+rVV10", "program": "dft", "energy_above_hull_meV_per_atom": 0, "magnetic_order": "none"}, "notes_on_the_results": {"notes": ["The cheapest pair is Cd–Sn (4.18 Å), whose exchange takes 0.97 eV.", "The mean distance to the atoms that were nearest to each site goes from 2.56 to 2.55 Å with Sn on Cd's site and from 2.52 to 2.53 Å with Cd on Sn's site.", "The crystal's gap in r²SCAN+rVV10 is 0.81 eV, and the swap leaves no level deep in it, and no free electrons or holes.", "A learned potential (PET-OMat) gave DFT its first guesses, and found no other low minimum by pushing the atoms around this pair, leaving aside any in which it goes back. Also relaxed: Cd–Sn (4.13 Å), 0.02 eV higher.", "The remaining notes are on the crystal's structure and ground state.", "At its size, the gap in r²SCAN+rVV10 is typically 20 to 40% too narrow, by our tests, and can be under half the real one."]}, "run_times": {"this_property": ["The learned potential PET-OMat, relaxations of a supercell with an antisite pair (64 atoms, 2 defect positions): 25 s on 16 vCPUs (AMD EPYC).", "r²SCAN+rVV10 relaxation in a fixed cell, 3 runs (64 atoms, 9 k-points): from 4.3 min (4 steps) to 8.6 min (3 steps) on 16 vCPUs, summing to 20 min.", "r²SCAN+rVV10 single point, 6 runs (64 atoms): from 3.2 min (9 k-points, spin-polarised) to 6.2 min (32 k-points) on 16 vCPUs, summing to 24 min.", "r²SCAN+rVV10 single point (8 atoms, 72 k-points): 8 s on 4 vCPUs (AMD EPYC).", "Together these used 12 vCPU-hours.", "Its runs, timed or not, include those on the perfect crystal."]}}